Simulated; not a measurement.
{"material": "amorphous Zr₄₇Ti₃₁Hf₁₁Y₁₁ oxide", "nominal_atomic_percent": {"Hf": 3.74, "O": 66.04, "Ti": 10.53, "Y": 3.74, "Zr": 15.96}, "how_its_cells_were_made": "The learned potential PET-MAD-S 1.6 cooled 6 melts of about 100 atoms (starting temperature 3500 to 4200 K) at 77 to 240 K/ps, with its pressure corrected to DFT's, to 45% of their starting temperature, and then to 300 K in a few ps. VASP, in r²SCAN+rVV10 without spin, then relaxed each glass's atoms and volume at 0 K. Springs kept the hot anions from pairing. So fast a quench leaves more disorder than a real glass has, and the composition may really crystallise or unmix.", "cell": "Number 5 of 6. One cell's values scatter about the glass's.", "atoms_in_the_cell": {"Hf": 4, "O": 65, "Ti": 11, "Y": 2, "Zr": 16}, "structure": {"method": "A learned potential's quench, last relaxed in r²SCAN+rVV10 by our DFT code.", "cubic_cell_side_angstrom": 10.675, "positions_angstrom": {"Hf": [[0.24, 7.19, 0.38], [2.61, 1.89, 7.64], [2.66, 7.88, 5.0], [2.15, 6.8, 8.45]], "O": [[4.3, 4.06, 3.87], [6.48, 1.4, 10.67], [7.14, 3.08, 4.53], [3.04, 10.54, 6.78], [7.64, 5.4, 5.44], [1.48, 5.66, 10.01], [2.03, 9.63, 4.31], [10.28, 5.14, 4.72], [3.46, 7.81, 3.05], [5.9, 0.44, 4.67], [5.52, 6.53, 4.45], [1.79, 0.37, 9.1], [7.62, 4.36, 0.39], [5.54, 7.22, 1.77], [3.89, 5.98, 9.35], [4.22, 1.08, 8.72], [2.4, 2.5, 0.66], [4.96, 3.58, 10.66], [3.08, 4.82, 1.56], [7.28, 8.63, 4.63], [0.83, 1.02, 6.64], [9.47, 4.28, 9.19], [0.62, 7.44, 3.82], [1.63, 3.69, 3.83], [3.25, 6.05, 6.85], [9.61, 2.14, 4.47], [9.1, 10.24, 3.56], [9.85, 8.48, 1.62], [7.91, 9.35, 10.0], [1.35, 7.97, 6.64], [0.43, 5.81, 7.5], [6.57, 4.61, 8.51], [7.2, 9.04, 7.56], [3.36, 10.5, 0.55], [6.77, 6.78, 10.19], [9.92, 9.48, 7.34], [3.77, 3.61, 8.19], [9.67, 0.64, 9.87], [9.28, 7.55, 5.69], [2.6, 5.89, 4.35], [4.42, 8.85, 5.24], [9.05, 6.2, 0.28], [1.47, 3.47, 6.46], [0.68, 0.15, 1.42], [4.26, 10.13, 2.85], [4.86, 1.92, 2.18], [6.73, 9.65, 2.01], [7.45, 1.34, 7.73], [0.34, 7.9, 9.1], [5.28, 9.45, 9.95], [5.19, 4.44, 6.21], [2.32, 1.26, 3.56], [6.12, 4.87, 2.44], [10.24, 2.81, 0.9], [9.47, 3.54, 6.63], [8.0, 6.96, 2.74], [8.79, 4.21, 2.81], [2.85, 8.67, 8.67], [8.49, 6.74, 8.02], [1.29, 2.98, 8.98], [3.46, 2.16, 5.76], [5.74, 7.06, 7.63], [0.3, 5.56, 1.8], [7.63, 1.51, 2.25], [1.84, 8.15, 0.99]], "Ti": [[8.04, 5.41, 9.36], [7.12, 6.23, 1.4], [3.59, 10.16, 9.43], [9.49, 4.4, 1.23], [0.84, 5.62, 3.56], [8.88, 3.97, 4.92], [6.59, 8.35, 9.21], [4.94, 5.47, 7.93], [0.02, 4.04, 7.85], [10.07, 7.44, 7.33], [6.11, 4.66, 4.63]], "Y": [[5.91, 2.46, 8.78], [8.9, 10.42, 1.19]], "Zr": [[7.72, 1.03, 4.13], [8.49, 10.54, 8.37], [9.3, 8.25, 3.63], [3.0, 4.17, 10.19], [1.25, 9.83, 7.53], [3.08, 2.85, 2.51], [5.37, 0.11, 1.14], [7.19, 7.38, 6.15], [4.21, 5.95, 2.72], [0.87, 2.06, 4.9], [3.17, 4.31, 5.64], [6.42, 3.03, 1.38], [2.22, 9.64, 2.19], [3.88, 0.23, 4.9], [0.7, 1.49, 10.6], [5.6, 8.57, 3.45]]}}, "density": {"method": "The volume that VASP's r²SCAN+rVV10 gave after the learned potential's quench.", "known_error": "It was 4% from the measured density (root mean square) in 45 oxide glasses and dense films.", "g_per_cm3": 5.35}, "thermal_conductivity": {"method": "Calculated by the harmonic theory of Allen and Feldman, in r²SCAN+rVV10 without spin, by our plane-wave PAW DFT code. That relaxed the cell's atoms again at its volume, to 0.003 eV/Å, and found its force constants by perturbation theory, at 500 eV and Γ. They were interpolated to 4×4×4 wavevectors, with the long-ranged forces of the Born charges. A mode's diffusivity sums its couplings to the others by the heat flux, and we gave that sum's delta function a Gaussian's standard deviation of 1.2 meV, which is four spacings of the lower half of the modes. The modes have Bose–Einstein statistics, and the structure is frozen at every temperature. Anharmonicity, the long free paths of sound waves, any electrons' heat and a film's interfaces are left out.", "known_error": "It usually reads low, and it failed its check on films. For about 55 bulk oxide glasses at room temperature, it gave a median 0.8 of the measured value, and 0.65 to 1.1 for eight in ten. About a quarter of those were measured as diffusivities, which we multiplied by our own heat capacities. For 19 oxide and nitride films the median was 0.8 too, but that range was 0.5 to 1.6, and it predicted the changes between one laboratory's films no better than assuming none. In–Zn and In–Ga–Zn oxides read 0.45 to 0.75, and no oxide of Hf or Zr could be checked. Other temperatures are nearly unchecked, and the cold values can be much lower still, as Si₃N₄'s was at 100 K.", "at_300_k_w_per_m_k": 0.973, "along_x_y_and_z_at_300_k_w_per_m_k": [0.991, 0.989, 0.939], "by_temperature_w_per_m_k": {"100 K": 0.452, "150 K": 0.649, "200 K": 0.795, "250 K": 0.899, "300 K": 0.973, "400 K": 1.07, "500 K": 1.12, "600 K": 1.15}}, "dielectric_response": {"method": "Perturbation theory in r²SCAN+rVV10 by our DFT code, on a shifted 2×2×2 mesh, with the ions' part from the harmonic modes at Γ. One soft mode can dominate that part in a cell.", "known_error": "These weren't themselves checked against measurements. In 356 oxide cells both constants were a median 2% above those of a method in VASP, whose static constant erred by about 25% against measured oxides. That one was 1.6 to 1.8 times too high for five of nine films with much La or Zr, and only 0.4 to 0.6 of the four highest measured constants, those of Nb₂O₅, SrTa₂O₆, LaLuO₃ and a bismuth borate.", "electronic_dielectric_constant": 4.77, "static_dielectric_constant": 25.8, "mean_born_charges_e": {"Hf": 5.06, "O": -2.57, "Ti": 5.03, "Y": 3.98, "Zr": 5.23}}, "notes_on_the_results": {"remarks": ["1 of the 6 melts showed Bragg peaks at first, and ended amorphous only when cooled again, faster."]}, "run_times": ["r²SCAN+rVV10 relaxation, perturbation theory with a field and Allen–Feldman sums in our DFT code (98 atoms): 461 s on 16 vCPUs (AMD EPYC)."]}